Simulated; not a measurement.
{"formula": "LaMg2Ge2", "space_group": "P4/mmm", "property": "plasma frequency and Fermi velocity", "method": {"name": "r²SCAN", "program": "The DFT code and BoltzTraP2 26.3.1", "known_error": "In our tests on 28 metals, its plasma frequencies missed the measured ones by 13% in the median and were mostly too high, most of all in the magnets Fe and FeSn, at 1.7 and 2.6 times the measured."}, "notes": ["BoltzTraP2 interpolated the bands from 432 irreducible k-points. The sums over the Fermi surface are at 300 K, without spin–orbit coupling. The plasma frequency is Drude's, unscreened. All electrons are taken to have one mean free path λ, which isn't calculated. Correlations that make electrons heavier are left out."], "structure": {"cell": {"a": 4.35, "c": 5.933}, "sites": [["La", "1a", 0, 0, 0], ["Mg", "2e", 0, 0.5, 0.5], ["Ge", "2h", 0.5, 0.5, 0.2052]], "relaxed_in": "r²SCAN", "starting_structure": "a calculated one, made by putting other elements into a structure from the Materials Project or the Crystallography Open Database and relaxing it with the learned potential PET-OMat"}, "values": {"plasma_frequency_eV": 3.88, "rms_fermi_velocity_1e5_m_per_s": 6.47, "resistivity_times_mean_free_path_1e-16_ohm_m2": 22.4, "lowest_plasma_frequency_eV": 3.07, "highest_plasma_frequency_eV": 4.22, "resistivity_times_mean_free_path_along_best_axis_1e-16_ohm_m2": 18.8, "resistivity_times_mean_free_path_along_worst_axis_1e-16_ohm_m2": 36.0}, "ground_state": {"method": "r²SCAN", "program": "dft", "energy_above_hull_meV_per_atom": 16, "magnetic_order": "none"}, "notes_on_the_results": {"notes": ["The plasma frequency is 4.22 eV in the ab plane and 3.07 along c, with a root mean square of 3.88. On their own k-mesh, these sums have 0.31 states per eV and atom at the Fermi level.", "The resistivity times λ is 18.8 × 10⁻¹⁶ Ω m² in the ab plane and 36.0 along c, with a harmonic mean of 22.4."]}, "run_times": {"this_property": ["r²SCAN single point with band energies, 4 runs (5 atoms, 392 k-points): from 9 s (bands at 75 k-points) to 16 s (bands at 320 k-points) on 4 vCPUs, summing to 48 s.", "r²SCAN single point with band energies (5 atoms, 392 k-points, bands at 432 k-points): 6 s on 16 vCPUs (AMD EPYC).", "BoltzTraP2, band interpolation and Boltzmann transport, 3 runs (5 atoms, 4 bands): from 4 s (75 irreducible k-points) to 8 s (432 irreducible k-points) on 4 vCPUs (AMD EPYC), summing to 18 s.", "Together these used 6.0 vCPU-minutes."]}}